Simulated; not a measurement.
{"formula": "Sc5SnSe4", "space_group": "I4/m", "property": "orbital make-up of the electronic states", "method": {"name": "r²SCAN, with Löwdin's projections of the states", "program": "our DFT code", "known_error": "In our tests on 61 crystals, our DFT code and VASP agreed within 0.05 eV on a centre and 1 point on a share nine times in ten, but another choice of orbitals often changes a share by 10 to 60% of itself, and typically moves a centre by 0.1 eV, or by 0.3 for an early metal's d and 0.7 for a metal's p."}, "notes": ["Our DFT code projects the states on free atoms' orbitals, made orthogonal by Löwdin's method, and our own script averages over energy, so counts and shares are approximate.", "A shell's centre is the mean energy of the middle 80% of its filled states, over all its element's atoms, and its marks are the means around their 10% and 90% points. Its count includes its share of the bonds, so a formally empty shell has one too.", "Energies are from the Fermi level, and states are counted down to −17 eV. A shell may have gaps between its marks, so its centre is a mean and needn't be a level. Weight in a distant band can pull a mark far out, and the centre too.", "Densities of states are of both spins, and are converged to about 5%, except beside narrow peaks and in dips. Those at the Fermi level are averaged over about 0.1 eV, so beside a steep edge they take in its tail.", "The rest of the states lies in shells that aren't named, such as most elements' outer s, or in no orbital, as between the atoms. Most metals' empty p shells aren't projected on, so their neighbours' counts and shares take in part of that weight.", "The d shell of Sc is wide enough to take in part of the neighbours' states, so its weight in the filled states and at the Fermi level can be too high.", "These states are calculated without spin–orbit coupling, which would split Se 4p and Sn 5p."], "structure": {"cell": {"a": 8.779, "c": 5.565}, "sites": [["Sc", "2a", 0, 0, 0], ["Sc", "8h", 0.1946, 0.3995, 0], ["Sn", "2b", 0, 0, 0.5], ["Se", "8h", 0.1018, 0.6992, 0]], "relaxed_in": "r²SCAN", "starting_structure": "a calculated one from the Alexandria database"}, "values": {"filled_shells": {"Sc 3d": {"electrons_per_atom": 1.9, "centre_eV": -3.1, "lower_mark_eV": null, "upper_mark_eV": -0.3}, "Sn 5s": {"electrons_per_atom": 1.4, "centre_eV": -8.06, "lower_mark_eV": -8.5, "upper_mark_eV": -5.6}, "Sn 5p": {"electrons_per_atom": 3.4, "centre_eV": -2.3, "lower_mark_eV": -5.4, "upper_mark_eV": -1.5}, "Se 4p": {"electrons_per_atom": 4.8, "centre_eV": -5.1, "lower_mark_eV": -6.3, "upper_mark_eV": -4.0}}, "states_at_the_fermi_level_per_eV_per_atom": 0.48, "mean_states_per_eV_per_atom_in_ranges_from_the_fermi_level": {"−1.5 to 0 eV": 0.21, "−0.3 to 0 eV": 0.42, "0 to 0.3 eV": 0.58, "0 to 1.5 eV": 1.24}, "shares_at_the_fermi_level_percent": {"Sc 3d": 86, "Se 4p": 5, "Sn 5p": 3, "the rest": 6}, "states_at_the_fermi_level_per_eV_per_atom_of_its_element": {"Sc 3d": 0.83, "Sn 5s": 0.006, "Sn 5p": 0.15, "Se 4p": 0.057}}, "ground_state": {"method": "r²SCAN", "program": "our DFT code", "energy_above_hull_meV_per_atom": 48, "magnetic_order": "none"}, "notes_on_the_results": {"notes": ["Part of Sc 3d lies far down, among the s bands, which pull its lower mark down to −8.1 eV, so that isn't given as a value.", "Within 1.5 eV of the Fermi level the density of states, per eV and atom and averaged over about 0.1 eV, is highest (2.50) at the upper end of that range. Within 1.5 eV of the Fermi level it is lowest (0.085) at −1.30 eV."]}, "run_times": {"this_property": ["Our DFT code, r²SCAN single point with density of states (10 atoms, 8×8×8 k-mesh, 14×14×14 k-mesh for the density of states): 38 s on 16 vCPUs (AMD EPYC)."]}}